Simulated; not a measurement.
{"formula": "BaDyFe4O7", "space_group": "P1", "property": "Bader charges", "method": {"name": "r²SCAN+U (U = 2.5 eV on Fe), with Bader's analysis of the density", "program": "our DFT code", "known_error": "In our tests on ten compounds of lanthanides with 4f in the core, our DFT code's charge on the lanthanide was 0.03 to 0.08 e higher than VASP's, and no other element's differed by more."}, "notes": ["Sites are numbered by element in the order of the structure's list, and are given only where an element's atoms differ by 0.05 e or more.", "A Bader charge is not an oxidation state: in a salt it's usually smaller, and in an alloy it also counts how the atoms share the space.", "Our own script averages the atoms' charges, and gives any maximum of the density on a bond between two like atoms of a non-metal or metalloid to those atoms.", "The remaining notes are on the crystal's structure and ground state.", "Dy is calculated as trivalent, with its 4f electrons held in the core, so their moment and levels are left out. Its PAW file is pslibrary's, regenerated with an added f projector that was set by agreement with VASP.", "In our tests on oxides, the gap in r²SCAN with a U missed measured ones by 0.5 eV on average, and was about as often too wide as too narrow.", "r²SCAN+U can choose the wrong magnetic order, or give one to a crystal that really has none.", "With a U, an order of the d orbitals can distort a crystal far more than it really does."], "caution": "The crystal's structure or ground state is in some doubt; see the notes after the results.", "structure": {"cell": {"a": 6.166, "b": 6.319, "c": 6.326, "alpha": 118.41, "beta": 118.28, "gamma": 91.64}, "sites": [["Ba", "1a", 0, 0, 0], ["Dy", "1a", 0.2619, 0.759, 0.4994], ["Fe", "1a", 0.1282, 0.3603, 0.7472], ["Fe", "1a", 0.6144, 0.8694, 0.2494], ["Fe", "1a", 0.6202, 0.3909, 0.7], ["Fe", "1a", 0.6507, 0.3621, 0.2404], ["O", "1a", 0.0023, 0.0027, 0.5671], ["O", "1a", 0.0175, 0.5271, 0.0004], ["O", "1a", 0.0407, 0.4389, 0.4701], ["O", "1a", 0.4431, 0.0303, 0.4478], ["O", "1a", 0.5023, 0.4904, 0.981], ["O", "1a", 0.5359, 0.9899, 0.9817], ["O", "1a", 0.5822, 0.5855, 0.53]], "relaxed_in": "r²SCAN+U (U = 2.5 eV on Fe)", "starting_structure": "a calculated one from the Materials Project"}, "values": {"mean_charges_e": {"Ba": 1.58, "Dy": 2.21, "Fe": 1.45, "O": -1.37}, "charges_of_unlike_sites_e": {"Fe1": 1.73, "Fe2": 1.37, "Fe3": 1.36, "Fe4": 1.35, "O1": -1.37, "O2": -1.36, "O3": -1.36, "O4": -1.38, "O5": -1.34, "O6": -1.4, "O7": -1.38}, "mean_basin_volumes_Å3": {"Ba": 24.3, "Dy": 13.5, "Fe": 10.8, "O": 14.2}}, "ground_state": {"method": "r²SCAN+U", "program": "our DFT code", "energy_above_hull_meV_per_atom": 50, "magnetic_order_without_4f_moments": "ferrimagnetic", "kind_of_order_is_decided_in_this_method": false}, "notes_on_the_results": {"notes": ["The remaining notes are on the crystal's structure and ground state.", "The crystal's relaxation began in space group I-4 with 13 atoms in the primitive cell, and didn't keep that symmetry.", "Another structure of this formula, one from the Materials Project in space group P2_1, lies 5 meV per atom below the crystal.", "The lowest calculated mixture of competing phases rests on the fitted energy of Fe, with which that metal's compounds are usually off by 0.1 eV for each of its atoms, and seldom by over 0.3. Alloys and other metal-rich compounds of Fe are left out in r²SCAN+U, and one of them might lower the mixture.", "The magnetic order is undecided, since the lowest states are too close to rank with confidence."]}, "run_times": {"this_property": ["Our DFT code, r²SCAN+U single point with Bader charges (26 atoms, 108 k-points, spin-polarised): 3.8 min on 16 vCPUs (AMD EPYC)."]}}